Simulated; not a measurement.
{"step": "BH2OC(CF3)(CHC(CF3)(O))* → hfac* + BH2*", "abbreviations": {"hfac": "hexafluoroacetylacetonate, C5HO2F6"}, "face": "Rh(211)", "about": "Part of a network of reactions for the thermal atomic layer deposition of Rh on itself. The slab was cut from the crystal at rev-vdW-DF2's lattice (a = 3.811 Å), and is 8.4 Å thick, with its lowest 50% of atoms held. It has (111) terraces three atoms wide, between (100) steps. In rev-vdW-DF2's tests of this slab with Cl, CO and an adatom, a finer k-mesh than the energies' moved an energy of adsorption by up to 0.02 eV (1.3%), a wider cell (where the site was the same) by 0.006 eV (0.4%), and more held layers by 0.03 eV (1.7%), where the percentages are of those energies' mean size. The clean slab has no moment in rev-vdW-DF2, but r²SCAN+rVV10 has a magnetic state that is 2 meV an atom lower, which isn't used.", "method": "Plane-wave PAW DFT in our DFT code. rev-vdW-DF2 made the structures and vibrations, from starts that learned potentials proposed, and r²SCAN+rVV10, optB88-vdW and RPBE are single points on those structures. optB88-vdW is close kin to rev-vdW-DF2, so their agreement shows little, and RPBE has no dispersion, so it binds large fragments too weakly. A star marks what is adsorbed. Each fragment is alone in its cell on a clean face, where a film that grows is crowded and rough. Energies are electronic, with no zero-point energy unless they say so. The slab is Rh120, with its lowest 60 atoms held, in a cell of 1.78 nm² by 25 Å, with a dipole correction. Its k-mesh is 2×2 shifted for structures and 2×2 shifted for energies, which are extrapolated from a Gaussian smearing of 0.2 eV. Each energy had a search for lower electronic states. rev-vdW-DF2's also tested for a magnet, and the other methods have spin only where it found one. Wavenumbers are with the slab held still, so by the reduced mass the stretch of a bond to one of its atoms is too low, by up to about half where that atom is much the lighter. Reactants and products are each at their lowest found, and apart, from runs that aren't among those timed here. Free molecules and solids were relaxed in rev-vdW-DF2 too, in cells and meshes of their own, and each method has one cutoff for them and the slab. Atoms count as bonded within 1.22 times the sum of their covalent radii plus 0.1 Å, and hollows of different stacking aren't told apart.", "search": "The learned potential PET-MAD began 18 scans and 40 guesses with the bonds half made, and refined the lowest, which it also tried at 24 other places. Another learned potential climbed from 32 copies of the lowest tops. DFT tried 4 of the lowest paths, and a lower one may exist. Moves between sites and conformers are taken to be faster than the step. One calculator jumped between all these structures, which is the likely cause of any warning on its trajectory's energy.", "known_errors": ["Against 15 barriers of small molecules on Ru, Rh, Ir and NiAl, derived from measurements (three are those of functionals that match molecular beams, one of them RPBE), the mean absolute error was 0.41 eV (46% of the mean size) in rev-vdW-DF2, 0.50 (55%) in r²SCAN+rVV10, 0.35 (39%) in optB88-vdW and 0.16 (18%) in RPBE. On average rev-vdW-DF2 put the 7 from the gas 0.56 eV (77%) too low, the 5 splittings on the surface 0.29 eV (31%) too low and the 3 recombinations 0.28 eV (22%) too high. In rev-vdW-DF2, 29 differences between them of over 0.2 eV (0.87 on average) were 58% off, and 86% had the right sign. So rev-vdW-DF2 missed our pass mark (0.2 eV and 25%, with differences under 50% off and 85% right in sign). RPBE met it. Trends between faces are barely tested. No measured case had a halogen, a precursor or a large ligand, or was on Mo or a silicide.", "A random 162 steps were searched again on PET-MAD alone, about three times as hard and from another seed. In rev-vdW-DF2 its top was over 0.1 eV lower (about 14% of a typical barrier) in 24, and that much higher in 11. Only 10 of the lower ones were converged saddles that lead to the products, and those were at most 0.5 eV lower.", "As a test of the program alone, VASP made r²SCAN+rVV10 single points on the same structures for 1099 steps of smaller fragments without spin. Its barriers differed from our DFT code's by a mean 0.004 eV (0.6% of their mean size), and by at most 0.03."], "outcome": "The top is a saddle that was converged on DFT's forces, with a negative curvature along its mode. DFT relaxations from its two sides gave the structures before and after it. Those could stop at 0.05 eV/Å, so either may be a shelf and no true minimum.", "top_above_the_reactants_eV": {"rev-vdW-DF2": 1.25, "r²SCAN+rVV10": 1.34, "optB88-vdW": 1.24, "RPBE": 0.93, "range": "0.41 eV, 34% of their mean size (0.10 eV without RPBE)"}, "top_above_the_free_molecule_eV": {"rev-vdW-DF2": -1.63, "r²SCAN+rVV10": -2.35, "optB88-vdW": -1.56, "RPBE": 0.34, "range": "2.69 eV, 183% of their mean size (0.79 eV without RPBE)", "signs": "differ, but only by RPBE's"}, "reaction_energy_eV": {"rev-vdW-DF2": 0.09, "r²SCAN+rVV10": 0.07, "optB88-vdW": 0.19, "RPBE": 0.05, "range": "0.14 eV, of values near zero (0.12 eV without RPBE)", "signs": "agree"}, "rates": {"about": "By transition-state theory, at kT/h over the highest in free energy of the top and the two sides, with no tunnelling, diffusion or count of equivalent paths. Where two fragments meet, a constant is per site, and is to be multiplied by both coverages. The adsorbate's atoms vibrate harmonically on a rigid slab, with imaginary modes and those under 50 cm⁻¹ raised to that, which understates the entropy of what is loosely bound.", "°C": [200, 300, 400], "forward": {"rev-vdW-DF2_zero_point_change_to_the_top_eV": 0.0, "rev-vdW-DF2_prefactor_over_the_top_at_300_°C_per_s": "8.7e+12", "log10_rate_constant_per_s": {"rev-vdW-DF2": [-0.5, 1.9, 3.6], "r²SCAN+rVV10": [-1.4, 1.1, 2.9], "optB88-vdW": [-0.3, 2.0, 3.7], "RPBE": [3.0, 4.8, 6.0], "range": [4.4, 3.7, 3.1], "range_without_RPBE": [1.1, 0.9, 0.8]}}, "backward": {"rev-vdW-DF2_zero_point_change_to_the_top_eV": 0.05, "rev-vdW-DF2_prefactor_over_the_top_at_300_°C_per_s": "5.4e+12", "log10_rate_constant_per_s": {"rev-vdW-DF2": [-0.2, 2.1, 3.7], "r²SCAN+rVV10": [-1.4, 1.1, 2.8], "optB88-vdW": [1.0, 3.1, 4.5], "RPBE": [2.9, 4.6, 5.8], "range": [4.3, 3.5, 3.0], "range_without_RPBE": [2.4, 2.0, 1.7]}}, "from_the_gas": {"about": "Of an ideal gas that is trapped at every collision, and then either leaves or takes this step, on 15 sites a nm².", "collisions_per_site_and_s_at_10_Pa": [5400.0, 4900.0, 4600.0], "log10_chance_per_collision": {"rev-vdW-DF2": [0.0, 0.0, 0.0], "r²SCAN+rVV10": [0.0, 0.0, 0.0], "optB88-vdW": [0.0, 0.0, 0.0], "RPBE": [-8.1, -7.7, -7.3], "range": [8.1, 7.7, 7.3], "range_without_RPBE": [0.0, 0.0, 0.0]}}}, "in_rev-vdW-DF2": {"apart": {"BH2OC(CF3)(CHC(CF3)(O))*": "B to 2 Rh; H to 1 Rh (×2); C to 1 Rh (×3); O to 2 Rh", "BH2*": "B to 5 Rh; H to 2 Rh; H to 1 Rh", "hfac*": "O to 2 Rh (×2); C to 1 Rh (×3)"}, "along_the_path": {"before": {"eV_against_the_top_on_the_structures_mesh": -1.13, "parting_B1–O4_Å": 1.4, "bonded": "B to 3 Rh; H to 1 Rh (×2); C to 1 Rh (×3); O to 1 Rh"}, "top": {"eV_against_the_top_on_the_structures_mesh": 0.0, "parting_B1–O4_Å": 2.06, "bonded": "B to 3 Rh; H to 1 Rh (×2); O to 1 Rh (×2); C to 1 Rh (×3)"}, "after": {"eV_against_the_top_on_the_structures_mesh": -0.3, "parting_B1–O4_Å": 2.75, "bonded": "B to 3 Rh; H to 1 Rh (×2); O to 1 Rh (×2); C to 1 Rh (×2)"}}, "at_the_top": {"bonds_to_the_slab_Å": {"B1–Rh(s)": [2.01, 2.06, 2.17], "H2–Rh(s)": [1.91], "H3–Rh(s)": [1.83], "O4–Rh(s)": [2.13], "C5–Rh(s)": [2.21], "C6–Rh(s)": [2.14], "C8–Rh(s)": [2.26], "O9–Rh(s)": [2.09]}, "own_bonds_Å": {"B1–H2": 1.28, "B1–H3": 1.3, "O4–C5": 1.31, "C5–C6": 1.45, "C6–C8": 1.44, "C8–O9": 1.32, "C8–C10": 1.54, "C10–F11": 1.35, "C10–F12": 1.35, "C10–F13": 1.36, "C5–C14": 1.54, "C14–F15": 1.36, "C14–F16": 1.36, "C14–F17": 1.34}, "bader_charge_e": -0.76, "bader_charges_e": {"B1": 1.0, "O4": -0.99, "C5": 0.65, "C6": -0.09, "C8": 0.67, "O9": -1.01, "C10": 1.73, "F11": -0.61, "F12": -0.64, "F13": -0.64, "C14": 1.75, "F15": -0.61, "F16": -0.64, "F17": -0.64}, "work_function_eV": {"clean": 5.14, "with_it": 5.4}, "d_band_centre_of_the_bonded_atoms_when_clean_eV": -1.71, "largest_move_of_a_slab_atom_Å": 0.22, "wavenumbers_cm-1": "57i 42 49 54 63 74 80 102 170 191 207 223 265 286 298 341 353 356 401 420 432 446 476 507 541 548 566 604 615 639 657 703 709 767 791 844 1003 1035 1057 1066 1083 1102 1114 1176 1229 1286 1324 1404 1886 2045 3065", "structure_Å": "B1 0.00 0.00 1.03; H2 -1.26 -0.01 1.25; H3 0.73 -0.83 1.73; O4 0.62 1.55 2.24; C5 1.12 2.76 2.10; C6 0.29 3.95 2.15; H7 0.69 4.82 2.68; C8 -1.12 3.92 1.86; O9 -1.83 2.88 1.46; C10 -1.97 4.99 2.57; F11 -2.28 4.56 3.82; F12 -3.13 5.24 1.93; F13 -1.31 6.18 2.72; C14 2.57 2.92 2.59; F15 2.57 2.99 3.95; F16 3.14 4.06 2.14; F17 3.35 1.88 2.24; Rh(s) -1.17 -0.04 -0.66; Rh(s) 0.88 1.77 0.15; Rh(s) 1.42 -1.04 0.06; Rh(s) 0.16 4.43 0.07; Rh(s) -1.69 2.66 -0.62"}}, "notes": ["Whatever has over nine atoms other than H is in a wider cell than the rest. Each energy is taken against its own cell's clean slab.", "No barrier was sought between the gas and its adsorbed state."], "run_times": ["a search for a fragment's poses with the learned potential PET-MAD (137 atoms): 3,086 s on 16 vCPUs (Intel Xeon).", "a search for a step's saddles with the learned potential PET-MAD (137 atoms): 4,201 s on 16 vCPUs (Intel Xeon).", "rev-vdW-DF2 search for a saddle and its ends in our DFT code, with the learned potential PET-MAD choosing the steps, 2 runs (137 atoms): 2,744 to 2,774 s each on 16 vCPUs (AMD EPYC, Intel Xeon).", "rev-vdW-DF2 relaxation of a slab in our DFT code (120 atoms): 124 s on 16 vCPUs (AMD EPYC).", "rev-vdW-DF2 single point on a slab in our DFT code, with a search for lower electronic states, 3 runs (120 to 137 atoms): 351 to 1,869 s each on 16 vCPUs (Intel Xeon).", "r²SCAN+rVV10 single point on a slab in our DFT code, with a search for lower electronic states, 2 runs (120 to 137 atoms): 288 to 295 s each on 16 vCPUs (AMD EPYC).", "optB88-vdW single point on a slab in our DFT code, with a search for lower electronic states, 2 runs (120 to 137 atoms): 85 to 349 s each on 16 vCPUs (AMD EPYC, Intel Xeon).", "RPBE single point on a slab in our DFT code, with a search for lower electronic states, 2 runs (120 to 137 atoms): 118 to 174 s each on 16 vCPUs (Intel Xeon).", "searches for saddles and their ends with a learned potential, and not DFT (137 atoms): 14 s on one shared H100.", "rev-vdW-DF2 force constants of an adsorbate by finite differences in our DFT code, 3 runs (137 atoms): 1,340 to 6,451 s each on 16 vCPUs (AMD EPYC, Intel Xeon)."]}